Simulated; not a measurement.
{"formula": "Li3TlIn2O6", "space_group": "C2/m", "property": "spin–orbit splittings at the band edges", "method": {"name": "r²SCAN with spin–orbit coupling", "program": "dft", "known_error": "In our tests on 11 semiconductors with no atom heavier than tellurium, r²SCAN's split-off energies were typically 5% under the measured ones (in Carrier and Wei, arXiv:cond-mat/0403409), while its gaps are usually too narrow, and its spin splittings have had only one test against measurement (Sakano et al., arXiv:1205.3005)."}, "notes": ["The bands, and so the gap, were made self-consistent with spin–orbit coupling, with no atom moved.", "The crystal has an inversion, which with time reversal keeps every level twofold, so no band's spins are split.", "Coordinates of k are in the reciprocal axes of the conventional cell.", "The remaining notes are on the crystal's structure and ground state.", "The gap of an oxide of Zn, Cd, In or tetravalent Sn in r²SCAN is often half the real one."], "structure": {"cell": {"a": 5.559, "b": 9.675, "c": 5.337, "beta": 109.87}, "sites": [["Li", "2a", 0, 0, 0], ["Li", "4g", 0, 0.3248, 0], ["Tl", "2d", 0, 0.5, 0.5], ["In", "4h", 0, 0.1663, 0.5], ["O", "4i", 0.2327, 0, 0.7428], ["O", "8j", 0.2479, 0.1734, 0.2573]], "relaxed_in": "r²SCAN", "starting_structure": "a calculated one from the Alexandria database"}, "values": {"r²SCAN_gap_without_the_coupling_eV": 2.15, "r²SCAN_gap_with_the_coupling_eV": 2.15, "valence_top_at": "near k = (0.48, 0.02, −0.65)", "conduction_bottom_at": "Γ", "valence_spin_splitting_meV": 0, "valence_spin_splitting_coefficient_α_eV_Å": 0, "conduction_spin_splitting_meV": 0, "conduction_spin_splitting_coefficient_α_eV_Å": 0}, "ground_state": {"method": "r²SCAN", "program": "dft", "energy_above_hull_meV_per_atom": 31, "magnetic_order": "none"}, "notes_on_the_results": {"notes": ["Without the coupling, neither edge is a threefold level that lies clear of the other bands, so no split-off energy is given."]}, "run_times": {"this_property": ["r²SCAN+SOC single point with band energies (12 atoms, 80 k-points, with a search for the band edges over many further k-points): 5 s on 16 vCPUs (AMD EPYC)."]}}